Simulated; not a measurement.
{"formula": "Ba2MgCl6", "space_group": "P2_1/c", "property": "refractive index and optical absorption", "method": {"name": "r²SCAN+rVV10 by independent particles, moved to HSE06's gap, without excitons, local fields, phonons or spin–orbit coupling", "program": "dft", "known_error": "In our tests on 54 crystals with direct gaps over 1.2 eV, it missed the refractive index measured below the gap by 3% on average, while Abbe numbers were about a quarter too high, and absorption near the edge was often only half the measured."}, "notes": ["The onsets rest on HSE06's gap, which is too narrow in such halides, and leave out excitons, which lower a real edge and so take back part of that error. In our tests on five, that gap lay from 1.5 eV under the measured edge of absorption to 0.3 above it.", "The remaining notes are on the crystal's structure and ground state.", "The gap of a halide in r²SCAN+rVV10 is typically 25 to 35% too narrow, by our tests."], "values": {"refractive_index_at_long_wavelengths": 1.74, "electronic_permittivity": 3.04, "refractive_index_at_589_nm": 1.77, "refractive_index_at_589_nm_by_polarisation": {"at 26° from a": 1.76, "at 59° from c": 1.77, "along b": 1.77}, "birefringence_at_long_wavelengths": 0.015, "birefringence_at_589_nm": 0.015, "abbe_number": 46, "onset_of_direct_absorption_at_1_per_μm_eV": 7.07, "onset_above_band_gap_eV": 0.08, "onset_of_direct_absorption_at_10_per_μm_eV": 7.33, "direct_absorption_at_589_nm_per_μm": 0, "efficiency_of_an_ideal_solar_cell_0.5_μm_thick_by_direct_absorption_percent": 0.0}, "measured": ["Measured on Ba2MgCl6 (phase not stated): refractive index 1.726 (at 589 nm, greatest principal value).", "Measured on Ba2MgCl6 (phase not stated): refractive index 1.718 (at 589 nm, least principal value)."], "structure": {"cell": {"a": 6.56, "b": 7.861, "c": 11.411, "beta": 123}, "sites": [["Ba", "4e", 0.2841, 0.1001, 0.7411], ["Mg", "2a", 0, 0, 0], ["Cl", "4e", 0.1645, 0.0207, 0.2515], ["Cl", "4e", 0.209, 0.7125, 0.0471], ["Cl", "4e", 0.3605, 0.1631, 0.0426]], "relaxed_in": "r²SCAN+rVV10", "starting_structure": "a calculated one from the Alexandria database"}, "ground_state": {"method": "r²SCAN+rVV10", "program": "dft", "energy_above_hull_meV_per_atom": 6, "magnetic_order": "none"}, "notes_on_the_results": {"notes": ["Every transition is moved up by 0.67 eV, which makes the least direct gap 6.99 eV, as in HSE06. That is also its band gap.", "The transition across r²SCAN+rVV10's least direct gap, at Γ, is allowed: its Kane energy 2|p|²/m is 2.89 eV, as a mean over polarisations. Another strong transition lies only 0.12 eV higher, and isn't counted.", "Some polarisation reaches 1 per μm at 7.00 eV, and at 7.15 eV all of them do, a spread of 0.15 eV. The first polarisation lies at 22° from a and the last at 50° from c, 86° apart.", "Up to 14 eV, the mean ε₂, smoothed by 0.1 eV, has peaks of 5.9 at 8.5 eV and 4.2 at 11.6 eV."]}, "run_times": {"this_property": ["HSE06 single point with band energies (18 atoms, 12 k-points, bands at 7 k-points): 14 s on 16 vCPUs (AMD EPYC).", "r²SCAN+rVV10 single point with independent-particle optics (18 atoms, 36 k-points, 188 bands, k·p interpolation between the k-points): 3.2 min on 4 vCPUs (Intel Xeon).", "r²SCAN+rVV10 single point with independent-particle optics (18 atoms, 36 k-points, 1 k-point for the optics, 75 empty bands): 23 s on 16 vCPUs (Intel Xeon).", "Together these used 23 vCPU-minutes."]}}